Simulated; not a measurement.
{"pair": "Ti–Pb", "atomic_numbers": [22, 82], "series": ["Short-range repulsion between Ti and another atom", "Short-range repulsion between Pb and another atom"], "about": "The energy of two neutral atoms as they're pushed together, over that of the separate atoms in the same method. It sets how an ion scatters and slows in plasma etching, sputtering and implantation. Each value is that of the lowest electronic state found with the nuclei at rest. A real collision can be too fast to stay in that state, and can eject electrons, and in a solid the neighbours change the last few eV.", "method": "All-electron calculations in PySCF, spin-unrestricted, with scalar relativity (spin-free X2C), Gaussian nuclei, density fitting and no spin–orbit coupling. The basis is Dyall's uncontracted all-electron triple-zeta one, to which we added even-tempered diffuse functions, and d and f functions in its gaps. It has no counterpoise correction. Of the functionals, r²SCAN is the main one, and only ωB97M-V has a term for dispersion.", "search": "At each distance r²SCAN searched the spins and the numbers of filled σ, π, δ and φ orbitals, in the like double-zeta basis, with real orbitals and the symmetry C2v. It moved one electron at a time, tried the neighbouring distances' configurations and orbitals, and tried opposite spins on the two atoms. The other methods ranked up to twelve of its configurations within 2 eV of its lowest, in that basis. Its own lowest few and each of theirs were then run in the triple-zeta basis, where each method gives its lowest. They all start from r²SCAN's orbitals, so they can miss a state that it puts higher or lacks, as where Hartree–Fock would part the two spins further, or slide into another of the same symmetry. No solution's stability was tested, so one may be a saddle point, and too high. For each free atom, up to eight within 2 eV were run in every method. A d-block atom was also run from every high-spin filling of its s and d orbitals, and of their hybrids. Under about 100 eV, Hartree–Fock then made a like search of its own for the pair, and gives the lower of its two results. MP2 and CCSD(T) weren't run on that search's states.", "correlated_methods": "CCSD(T) is unrestricted MP2 in the triple-zeta basis, plus the difference between CCSD(T) and MP2 in the double-zeta one, without its highest empty orbitals. For the pair it's the lowest over the configurations that are lowest in r²SCAN, ωB97M-V or MP2. A run with an amplitude over 0.6 has broken down, and isn't counted, for the pair or for an atom. CCSD(T) also needs the same Hartree–Fock determinant in both bases. So under 100 eV it isn't given where a jump in the difference between their MP2 correlation energies suggests otherwise, as at about 0.2% of points. MP2 and CCSD(T) correlate the outer 32 of the 104 electrons, and are given only at distances where a gap still lies between those and the rest. In MP2 tests of four heavy pairs that freeze shallow shells, that raised the repulsion by up to 4% at 20 to 110 eV, and by up to 16% at a few eV.", "formulas": "ZBL, Kr–C and Molière aren't calculations of this pair. They're the general screened Coulomb formulas that simulators of sputtering and implantation use, with the last two on Firsov's screening length, as in SDTrimSP's manual (Mutzke et al., report IPP 2019-02).", "numerical_checks": "A sample of 89 pairs was searched again, about twice as widely. Atoms with open d shells are the hardest to search, and there is one such atom in 39 of those pairs, and two in 14. Of the sample's 1845 distances, the second search was over 0.05 eV lower at 5 (at worst by 0.08 eV, for Mg–La at 2.2 Å, or 4% of its energy of 2.11 eV), and the first at 4 (at worst by 0.12 eV, for Br–Zr at 2 Å, or 7.1% of its energy of -1.67 eV). At 24 test geometries of 12 pairs, a much finer grid, exact integrals on the same density, and dropping fewer nearly dependent functions each moved r²SCAN's repulsion by at most 0.004 eV, and at most 0.7%.", "lab_check": "This sort of pair hasn't been checked against measurements, which we have only for pairs of noble gases. Pairs of noble gases missed our check against 26 curves of 14 pairs, which were fitted to the scattering of fast beams between 1954 and 1974, and mostly come from one review (Leonas, Sov. Phys. Usp. 15, 266 (1973)). At the middles of those curves, from 0.4 to 78 eV, r²SCAN's closest approach is off by a mean 5.4% (the mark was 5%, the signed mean is +3.7% and the worst 13%), CCSD(T)'s by 5.4% and the ZBL formula's by 9.7%. In its changes between pairs, of a mean 0.61 Å, r²SCAN is off by 21% (the mark was a third), with the right sign in 219 of the 222 over 0.1 Å.", "doubts": ["CCSD(T) puts the free Ti atom's configuration that is lowest in r²SCAN 0.9 eV over another. So the two methods' curves end in unlike atoms, and r²SCAN's last few eV are less sure, as are the formulas' errors against them.", "All the methods lack spin–orbit coupling, which is strong in Pb. In rough tests of six pairs with W, Pt, Pb or Bi (smeared r²SCAN without spin, in the double-zeta basis), it raised the repulsion by 8 to 48% at 2 to 5 eV, and moved it by up to 5% near 35 eV, and by at most 0.6% over 200 eV. So the last few eV are probably too low, and the free atom's spin needn't be the real one's.", "Some of these results are doubtful; see the notes after them."], "free_atoms_in_r²SCAN": {"Ti": {"spin": 4, "highest_filled_level_eV": -2.77, "spin_in_other_methods": {"PBE0": 2, "ωB97M-V": 2, "Hartree–Fock": 2, "MP2": 2, "CCSD(T)": 2}}, "Pb": {"spin": 2, "highest_filled_level_eV": -4.2}}, "energies_eV": [{"distance_Å": 0.3, "r²SCAN": 10103.9, "LDA": 10079.9, "PBE0": 10098.4, "ωB97M-V": 10103.6, "Hartree–Fock": 10118.3, "ZBL": 10815.2, "Kr–C": 9931.2, "Molière": 10644.0}, {"distance_Å": 0.35, "r²SCAN": 6765.6, "LDA": 6745.2, "PBE0": 6761.3, "ωB97M-V": 6765.6, "Hartree–Fock": 6779.3, "ZBL": 7231.0, "Kr–C": 6604.6, "Molière": 7417.1}, {"distance_Å": 0.4, "r²SCAN": 4638.2, "LDA": 4621.9, "PBE0": 4634.8, "ωB97M-V": 4638.3, "Hartree–Fock": 4648.3, "ZBL": 5004.7, "Kr–C": 4537.3, "Molière": 5327.3}, {"distance_Å": 0.45, "r²SCAN": 3281.2, "LDA": 3267.4, "PBE0": 3278.5, "ωB97M-V": 3281.6, "Hartree–Fock": 3289.9, "MP2": 3282.1, "CCSD(T)": 3284.0, "ZBL": 3561.0, "Kr–C": 3199.9, "Molière": 3909.3}, {"distance_Å": 0.5, "r²SCAN": 2391.9, "LDA": 2379.9, "PBE0": 2389.9, "ωB97M-V": 2392.7, "Hartree–Fock": 2400.6, "MP2": 2393.3, "CCSD(T)": 2395.1, "ZBL": 2591.3, "Kr–C": 2306.4, "Molière": 2914.4}, {"distance_Å": 0.6, "r²SCAN": 1337.5, "LDA": 1327.7, "PBE0": 1336.1, "ωB97M-V": 1338.6, "Hartree–Fock": 1346.3, "MP2": 1339.1, "CCSD(T)": 1341.0, "ZBL": 1445.9, "Kr–C": 1262.3, "Molière": 1674.8}, {"distance_Å": 0.7, "r²SCAN": 769.9, "LDA": 762.3, "PBE0": 768.8, "ωB97M-V": 770.9, "Hartree–Fock": 777.4, "MP2": 770.8, "CCSD(T)": 772.5, "ZBL": 850.4, "Kr–C": 728.4, "Molière": 992.7}, {"distance_Å": 0.8, "r²SCAN": 463.9, "LDA": 458.0, "PBE0": 463.2, "ωB97M-V": 464.8, "Hartree–Fock": 470.5, "MP2": 464.3, "CCSD(T)": 465.8, "ZBL": 520.0, "Kr–C": 436.9, "Molière": 601.2}, {"distance_Å": 0.9, "r²SCAN": 292.4, "LDA": 287.4, "PBE0": 291.8, "ωB97M-V": 293.2, "Hartree–Fock": 298.8, "MP2": 292.2, "CCSD(T)": 293.9, "ZBL": 327.9, "Kr–C": 269.5, "Molière": 370.0}, {"distance_Å": 1.0, "r²SCAN": 191.0, "LDA": 186.6, "PBE0": 190.5, "ωB97M-V": 191.7, "Hartree–Fock": 197.0, "MP2": 190.5, "CCSD(T)": 192.1, "ZBL": 212.2, "Kr–C": 169.8, "Molière": 230.6}, {"distance_Å": 1.1, "r²SCAN": 127.5, "LDA": 123.6, "PBE0": 127.1, "ωB97M-V": 128.1, "Hartree–Fock": 133.3, "MP2": 126.9, "CCSD(T)": 128.5, "ZBL": 140.3, "Kr–C": 108.7, "Molière": 145.2}, {"distance_Å": 1.2, "r²SCAN": 85.97, "LDA": 82.37, "PBE0": 85.74, "ωB97M-V": 86.5, "Hartree–Fock": 91.72, "MP2": 85.36, "CCSD(T)": 86.96, "ZBL": 94.67, "Kr–C": 70.37, "Molière": 92.16}, {"distance_Å": 1.3, "r²SCAN": 58.11, "LDA": 54.81, "PBE0": 57.98, "ωB97M-V": 58.61, "Hartree–Fock": 63.57, "MP2": 57.57, "CCSD(T)": 59.0, "ZBL": 65.03, "Kr–C": 46.01, "Molière": 58.91}, {"distance_Å": 1.4, "r²SCAN": 39.16, "LDA": 36.25, "PBE0": 39.26, "ωB97M-V": 39.79, "Hartree–Fock": 44.39, "MP2": 38.97, "CCSD(T)": 40.08, "ZBL": 45.4, "Kr–C": 30.3, "Molière": 37.88}, {"distance_Å": 1.5, "r²SCAN": 25.89, "LDA": 23.37, "PBE0": 26.12, "ωB97M-V": 26.75, "Hartree–Fock": 30.74, "MP2": 26.27, "CCSD(T)": 26.78, "ZBL": 32.18, "Kr–C": 20.08, "Molière": 24.48}, {"distance_Å": 1.6, "r²SCAN": 16.95, "LDA": 14.67, "PBE0": 17.21, "ωB97M-V": 17.8, "Hartree–Fock": 21.44, "MP2": 17.52, "CCSD(T)": 17.64, "ZBL": 23.12, "Kr–C": 13.38, "Molière": 15.9}, {"distance_Å": 1.8, "r²SCAN": 6.867, "LDA": 4.952, "PBE0": 7.135, "ωB97M-V": 7.691, "Hartree–Fock": 10.69, "MP2": 5.888, "CCSD(T)": 7.279, "ZBL": 12.37, "Kr–C": 6.011, "Molière": 6.776}, {"distance_Å": 2.0, "r²SCAN": 2.152, "LDA": 0.393, "PBE0": 2.411, "ωB97M-V": 3.01, "Hartree–Fock": 5.05, "MP2": 0.889, "CCSD(T)": 2.265, "ZBL": 6.881, "Kr–C": 2.737, "Molière": 2.925}, {"distance_Å": 2.2, "r²SCAN": -0.172, "LDA": -1.685, "PBE0": 0.077, "ωB97M-V": 0.529, "Hartree–Fock": 1.917, "MP2": 0.066, "CCSD(T)": 0.514, "ZBL": 3.946, "Kr–C": 1.259, "Molière": 1.275}, {"distance_Å": 2.4, "r²SCAN": -1.292, "LDA": -2.522, "PBE0": -1.217, "ωB97M-V": -0.739, "Hartree–Fock": 0.347, "MP2": -0.457, "CCSD(T)": -0.758, "ZBL": 2.317, "Kr–C": 0.584, "Molière": 0.56}], "closest_approach": {"about": "The turning point of a head-on collision with that energy in the centre-of-mass frame, by interpolating each method's energies.", "values": [{"energy_eV": 1, "distance_Å": {"r²SCAN": 2.082, "LDA": 1.962, "PBE0": 2.106, "ωB97M-V": 2.151, "Hartree–Fock": 2.289, "MP2": 1.987, "CCSD(T)": 2.136, "ZBL": 2.729, "Kr–C": 2.26, "Molière": 2.259}, "formulas'_errors_in_%_of_r²SCAN's_distance": {"ZBL": 31.1, "Kr–C": 8.6, "Molière": 8.5}, "of_the_methods_but_Hartree–Fock": {"spread_in_%_of_r²SCAN's_distance": 9.1, "against_ZBL": "all stop the atoms closer together"}}, {"energy_eV": 3, "distance_Å": {"r²SCAN": 1.952, "LDA": 1.868, "PBE0": 1.966, "ωB97M-V": 2.001, "Hartree–Fock": 2.118, "MP2": 1.88, "CCSD(T)": 1.954, "ZBL": 2.302, "Kr–C": 1.977, "Molière": 1.994}, "formulas'_errors_in_%_of_r²SCAN's_distance": {"ZBL": 17.9, "Kr–C": 1.3, "Molière": 2.2}, "of_the_methods_but_Hartree–Fock": {"spread_in_%_of_r²SCAN's_distance": 6.8, "against_ZBL": "all stop the atoms closer together"}}, {"energy_eV": 10, "distance_Å": {"r²SCAN": 1.72, "LDA": 1.677, "PBE0": 1.726, "ωB97M-V": 1.739, "Hartree–Fock": 1.819, "MP2": 1.712, "CCSD(T)": 1.732, "ZBL": 1.871, "Kr–C": 1.672, "Molière": 1.708}, "formulas'_errors_in_%_of_r²SCAN's_distance": {"ZBL": 8.8, "Kr–C": -2.8, "Molière": -0.7}, "of_the_methods_but_Hartree–Fock": {"spread_in_%_of_r²SCAN's_distance": 3.6, "against_ZBL": "all stop the atoms closer together"}}, {"energy_eV": 30, "distance_Å": {"r²SCAN": 1.465, "LDA": 1.444, "PBE0": 1.466, "ωB97M-V": 1.471, "Hartree–Fock": 1.507, "MP2": 1.467, "CCSD(T)": 1.472, "ZBL": 1.521, "Kr–C": 1.402, "Molière": 1.453}, "formulas'_errors_in_%_of_r²SCAN's_distance": {"ZBL": 3.8, "Kr–C": -4.3, "Molière": -0.8}, "of_the_methods_but_Hartree–Fock": {"spread_in_%_of_r²SCAN's_distance": 1.9, "against_ZBL": "all stop the atoms closer together"}}, {"energy_eV": 100, "distance_Å": {"r²SCAN": 1.162, "LDA": 1.152, "PBE0": 1.161, "ωB97M-V": 1.163, "Hartree–Fock": 1.177, "MP2": 1.16, "CCSD(T)": 1.164, "ZBL": 1.186, "Kr–C": 1.119, "Molière": 1.182}, "formulas'_errors_in_%_of_r²SCAN's_distance": {"ZBL": 2.1, "Kr–C": -3.7, "Molière": 1.8}, "of_the_methods_but_Hartree–Fock": {"spread_in_%_of_r²SCAN's_distance": 1.0, "against_ZBL": "all stop the atoms closer together"}}, {"energy_eV": 300, "distance_Å": {"r²SCAN": 0.894, "LDA": 0.89, "PBE0": 0.894, "ωB97M-V": 0.895, "Hartree–Fock": 0.899, "MP2": 0.894, "CCSD(T)": 0.895, "ZBL": 0.92, "Kr–C": 0.877, "Molière": 0.944}, "formulas'_errors_in_%_of_r²SCAN's_distance": {"ZBL": 2.9, "Kr–C": -1.9, "Molière": 5.6}, "of_the_methods_but_Hartree–Fock": {"spread_in_%_of_r²SCAN's_distance": 0.6, "against_ZBL": "all stop the atoms closer together"}}, {"energy_eV": 1000, "distance_Å": {"r²SCAN": 0.652, "LDA": 0.65, "PBE0": 0.652, "ωB97M-V": 0.652, "Hartree–Fock": 0.653, "MP2": 0.652, "CCSD(T)": 0.652, "ZBL": 0.669, "Kr–C": 0.641, "Molière": 0.699}, "formulas'_errors_in_%_of_r²SCAN's_distance": {"ZBL": 2.6, "Kr–C": -1.6, "Molière": 7.2}, "of_the_methods_but_Hartree–Fock": {"spread_in_%_of_r²SCAN's_distance": 0.3, "against_ZBL": "all stop the atoms closer together"}}, {"energy_eV": 3000, "distance_Å": {"r²SCAN": 0.4638, "LDA": 0.4631, "PBE0": 0.4637, "ωB97M-V": 0.4638, "Hartree–Fock": 0.4642, "MP2": 0.4639, "CCSD(T)": 0.464, "ZBL": 0.4766, "Kr–C": 0.4596, "Molière": 0.495}, "formulas'_errors_in_%_of_r²SCAN's_distance": {"ZBL": 2.8, "Kr–C": -0.9, "Molière": 6.7}, "of_the_methods_but_Hartree–Fock": {"spread_in_%_of_r²SCAN's_distance": 0.2, "against_ZBL": "all stop the atoms closer together"}}]}, "momentum_transfer_cross_section": {"about": "The classical scattering integral of 1 − cos θ over the impact area, at that energy in the centre-of-mass frame, by our own quadrature. A calculated curve counts only where it's positive, so the pair's attraction is left out. The nuclear stopping is the energy that the moving atom loses to one at rest, integrated over the impact area, and so is that area times half its loss in a head-on collision. It's for the elements' mean masses, and leaves out electronic stopping.", "values": [{"energy_eV": 100, "area_Å²": {"r²SCAN": 4.95, "LDA": 4.86, "PBE0": 4.95, "ωB97M-V": 4.96, "Hartree–Fock": 5.11, "MP2": 4.96, "CCSD(T)": 4.98, "ZBL": 5.12, "Kr–C": 4.51, "Molière": 4.97}, "formulas'_errors_in_%_of_r²SCAN's_area": {"ZBL": 3.5, "Kr–C": -8.8, "Molière": 0.3}, "nuclear_stopping": {"Ti on Pb": {"energy_in_the_laboratory_eV": 123, "eV_Å²": {"r²SCAN": 186.0, "ZBL": 192.0}}, "Pb on Ti": {"energy_in_the_laboratory_eV": 533, "eV_Å²": {"r²SCAN": 805.0, "ZBL": 833.0}}}}, {"energy_eV": 300, "area_Å²": {"r²SCAN": 3.03, "LDA": 3.0, "PBE0": 3.02, "ωB97M-V": 3.03, "Hartree–Fock": 3.07, "MP2": 3.03, "CCSD(T)": 3.03, "ZBL": 3.15, "Kr–C": 2.86, "Molière": 3.26}, "formulas'_errors_in_%_of_r²SCAN's_area": {"ZBL": 4.2, "Kr–C": -5.6, "Molière": 7.8}, "nuclear_stopping": {"Ti on Pb": {"energy_in_the_laboratory_eV": 369, "eV_Å²": {"r²SCAN": 341.0, "ZBL": 355.0}}, "Pb on Ti": {"energy_in_the_laboratory_eV": 1599, "eV_Å²": {"r²SCAN": 1480.0, "ZBL": 1540.0}}}}, {"energy_eV": 1000, "area_Å²": {"r²SCAN": 1.63, "LDA": 1.63, "PBE0": 1.63, "ωB97M-V": 1.63, "Hartree–Fock": 1.64, "MP2": 1.64, "CCSD(T)": 1.64, "ZBL": 1.73, "Kr–C": 1.58, "Molière": 1.87}, "formulas'_errors_in_%_of_r²SCAN's_area": {"ZBL": 5.6, "Kr–C": -3.0, "Molière": 14.5}, "nuclear_stopping": {"Ti on Pb": {"energy_in_the_laboratory_eV": 1231, "eV_Å²": {"r²SCAN": 613.0, "ZBL": 648.0}}, "Pb on Ti": {"energy_in_the_laboratory_eV": 5329, "eV_Å²": {"r²SCAN": 2650.0, "ZBL": 2800.0}}}}, {"energy_eV": 3000, "area_Å²": {"r²SCAN": 0.869, "LDA": 0.866, "PBE0": 0.869, "ωB97M-V": 0.869, "Hartree–Fock": 0.871, "MP2": 0.87, "CCSD(T)": 0.87, "ZBL": 0.914, "Kr–C": 0.847, "Molière": 0.999}, "formulas'_errors_in_%_of_r²SCAN's_area": {"ZBL": 5.1, "Kr–C": -2.6, "Molière": 15.0}, "nuclear_stopping": {"Ti on Pb": {"energy_in_the_laboratory_eV": 3693, "eV_Å²": {"r²SCAN": 979.0, "ZBL": 1030.0}}, "Pb on Ti": {"energy_in_the_laboratory_eV": 15986, "eV_Å²": {"r²SCAN": 4240.0, "ZBL": 4450.0}}}}]}, "electronic_states": {"about": "In r²SCAN. The screening is the energy as a share of the bare nuclei's repulsion. The spin is the excess of electrons with one spin over those with the other, or 2S. Where S² is well over S(S + 1), the determinant mixes several spin states, and its spin needn't be the true ground state's. Other methods' spins are given where their lowest configuration's differs. A dipole is positive if the second atom's end is. The next configuration's energy is over the lowest's, and is given only where one that was run lies within 1 eV. It has to differ in its numbers of σ, π, δ or φ electrons, or of doubly filled orbitals.", "values": [{"distance_Å": 0.3, "screening": 0.117, "electrons": "36 σ, 44 π, 20 δ, 4 φ", "spin": 0, "S²": 0.0, "highest_filled_level_eV": -5.37, "dipole_D": 2.18, "starts_tried": 5}, {"distance_Å": 0.35, "screening": 0.0912, "electrons": "36 σ, 44 π, 20 δ, 4 φ", "spin": 0, "S²": 0.0, "highest_filled_level_eV": -5.43, "dipole_D": 2.25, "starts_tried": 5}, {"distance_Å": 0.4, "screening": 0.0714, "electrons": "36 σ, 44 π, 20 δ, 4 φ", "spin": 0, "S²": 0.0, "highest_filled_level_eV": -3.76, "dipole_D": -0.44, "next_configuration_eV": 0.79, "starts_tried": 7}, {"distance_Å": 0.45, "screening": 0.0568, "electrons": "36 σ, 44 π, 20 δ, 4 φ", "spin": 0, "S²": 0.0, "highest_filled_level_eV": -3.93, "dipole_D": -1.0, "next_configuration_eV": 0.58, "starts_tried": 9}, {"distance_Å": 0.5, "screening": 0.046, "electrons": "36 σ, 44 π, 20 δ, 4 φ", "spin": 0, "S²": 0.0, "highest_filled_level_eV": -3.95, "dipole_D": -1.51, "next_configuration_eV": 0.42, "starts_tried": 9}, {"distance_Å": 0.6, "screening": 0.0309, "electrons": "38 σ, 42 π, 20 δ, 4 φ", "spin": 2, "S²": 2.03, "highest_filled_level_eV": -4.26, "dipole_D": -4.25, "starts_tried": 18}, {"distance_Å": 0.7, "screening": 0.0207, "electrons": "38 σ, 42 π, 20 δ, 4 φ", "spin": 2, "S²": 2.02, "highest_filled_level_eV": -3.49, "dipole_D": -2.66, "starts_tried": 20}, {"distance_Å": 0.8, "screening": 0.0143, "electrons": "38 σ, 43 π, 19 δ, 4 φ", "spin": 2, "S²": 2.01, "highest_filled_level_eV": -3.57, "dipole_D": -2.47, "next_configuration_eV": 0.18, "starts_tried": 20}, {"distance_Å": 0.9, "screening": 0.0101, "electrons": "38 σ, 43 π, 19 δ, 4 φ", "spin": 2, "S²": 2.01, "highest_filled_level_eV": -3.77, "dipole_D": -2.65, "next_configuration_eV": 0.48, "starts_tried": 20}, {"distance_Å": 1.0, "screening": 0.00735, "electrons": "38 σ, 43 π, 19 δ, 4 φ", "spin": 2, "S²": 2.03, "highest_filled_level_eV": -3.49, "dipole_D": -3.23, "next_configuration_eV": 0.08, "starts_tried": 24}, {"distance_Å": 1.1, "screening": 0.0054, "electrons": "38 σ, 44 π, 18 δ, 4 φ", "spin": 2, "S²": 2.01, "highest_filled_level_eV": -4.35, "dipole_D": -5.83, "next_configuration_eV": 0.26, "starts_tried": 28}, {"distance_Å": 1.2, "screening": 0.00397, "electrons": "38 σ, 44 π, 18 δ, 4 φ", "spin": 2, "S²": 2.07, "highest_filled_level_eV": -4.11, "dipole_D": -6.41, "spin_in_other_methods": {"Hartree–Fock": 4}, "next_configuration_eV": 0.4, "starts_tried": 51}, {"distance_Å": 1.3, "screening": 0.00291, "electrons": "38 σ, 44 π, 18 δ, 4 φ", "spin": 2, "S²": 2.12, "highest_filled_level_eV": -3.94, "dipole_D": -6.26, "spin_in_other_methods": {"Hartree–Fock": 4}, "next_configuration_eV": 0.16, "starts_tried": 54}, {"distance_Å": 1.4, "screening": 0.00211, "electrons": "39 σ, 44 π, 17 δ, 4 φ", "spin": 2, "S²": 2.14, "highest_filled_level_eV": -4.32, "dipole_D": -3.46, "spin_in_other_methods": {"Hartree–Fock": 4}, "next_configuration_eV": 0.17, "starts_tried": 46}, {"distance_Å": 1.5, "screening": 0.0015, "electrons": "39 σ, 44 π, 17 δ, 4 φ", "spin": 2, "S²": 2.11, "highest_filled_level_eV": -4.33, "dipole_D": -2.85, "spin_in_other_methods": {"MP2": 0}, "next_configuration_eV": 0.69, "starts_tried": 37}, {"distance_Å": 1.6, "screening": 0.00104, "electrons": "39 σ, 44 π, 17 δ, 4 φ", "spin": 2, "S²": 2.11, "highest_filled_level_eV": -4.29, "dipole_D": -2.56, "spin_in_other_methods": {"MP2": 0, "CCSD(T)": 0}, "next_configuration_eV": 0.4, "starts_tried": 50}, {"distance_Å": 1.8, "screening": 0.000476, "electrons": "39 σ, 44 π, 17 δ, 4 φ", "spin": 2, "S²": 2.17, "highest_filled_level_eV": -4.22, "dipole_D": -1.79, "spin_in_other_methods": {"LDA": 0, "MP2": 0, "CCSD(T)": 0}, "next_configuration_eV": 0.4, "starts_tried": 44}, {"distance_Å": 2.0, "screening": 0.000166, "electrons": "40 σ, 43 π, 17 δ, 4 φ", "spin": 4, "S²": 6.08, "highest_filled_level_eV": -3.89, "dipole_D": -2.87, "spin_in_other_methods": {"LDA": 0, "ωB97M-V": 2, "MP2": 0, "CCSD(T)": 0}, "next_configuration_eV": 0.04, "starts_tried": 41}, {"distance_Å": 2.2, "screening": -1.46e-05, "electrons": "40 σ, 43 π, 17 δ, 4 φ", "spin": 4, "S²": 6.16, "highest_filled_level_eV": -3.65, "dipole_D": -3.36, "spin_in_other_methods": {"LDA": 0, "MP2": 2, "CCSD(T)": 2}, "next_configuration_eV": 0.18, "starts_tried": 44}, {"distance_Å": 2.4, "screening": -0.000119, "electrons": "41 σ, 42 π, 17 δ, 4 φ", "spin": 4, "S²": 6.06, "highest_filled_level_eV": -3.99, "dipole_D": -1.86, "next_configuration_eV": 0.18, "starts_tried": 48}]}, "convergence_with_the_basis": [{"distance_Å": 0.45, "r²SCAN_eV": {"double_zeta": 3326.6, "triple_zeta": 3281.2, "quadruple_zeta": 3277.5}, "triple_over_quadruple_in_%": 0.1}, {"distance_Å": 0.9, "r²SCAN_eV": {"double_zeta": 300.7, "triple_zeta": 292.4, "quadruple_zeta": 290.9}, "triple_over_quadruple_in_%": 0.5}, {"distance_Å": 1.5, "r²SCAN_eV": {"double_zeta": 26.19, "triple_zeta": 25.89, "quadruple_zeta": 25.85}, "triple_over_quadruple_in_%": 0.2}, {"distance_Å": 2.0, "r²SCAN_eV": {"double_zeta": 2.139, "triple_zeta": 2.152, "quadruple_zeta": 2.141}, "triple_over_quadruple_in_%": 0.5}], "against_VASP": {"about": "How close VASP's PAW files can come. These are other runs than those above: r²SCAN without spin and with Fermi smearing of 0.3 eV, for the pair and its atoms, so that both codes treat spin and occupations alike. The values are free energies. VASP had its PBE-made files, a cubic box of 11 Å and the stated cutoff. Its error is against PySCF with all electrons, and includes those of its frozen cores, its overlapping spheres, its cutoff and its box, and that of PySCF's basis. The box's reached 3.5% in tests with Cs, at 3 eV. VASP's error is given as a percentage only where the all-electron repulsion is over 3 eV. A null is a run that didn't converge or finish, as VASP's may not where its spheres overlap far.", "values": [{"distance_Å": 1.0, "all_electrons_eV": 189.7, "VASP_eV": {"Ti and Pb at 400 eV": 21.89, "Ti_pv and Pb_d at 400 eV": 111.3, "Ti_sv_GW and Pb_sv_GW at 900 eV": 225.8}, "error_in_%": {"Ti and Pb at 400 eV": -88.5, "Ti_pv and Pb_d at 400 eV": -41.3, "Ti_sv_GW and Pb_sv_GW at 900 eV": 19.0}}, {"distance_Å": 1.1, "all_electrons_eV": 126.5, "VASP_eV": {"Ti and Pb at 400 eV": 16.5, "Ti_pv and Pb_d at 400 eV": 74.71, "Ti_sv_GW and Pb_sv_GW at 900 eV": 143.0}, "error_in_%": {"Ti and Pb at 400 eV": -87.0, "Ti_pv and Pb_d at 400 eV": -40.9, "Ti_sv_GW and Pb_sv_GW at 900 eV": 13.1}}, {"distance_Å": 1.2, "all_electrons_eV": 85.3, "VASP_eV": {"Ti and Pb at 400 eV": 13.27, "Ti_pv and Pb_d at 400 eV": 52.29, "Ti_sv_GW and Pb_sv_GW at 900 eV": 92.03}, "error_in_%": {"Ti and Pb at 400 eV": -84.4, "Ti_pv and Pb_d at 400 eV": -38.7, "Ti_sv_GW and Pb_sv_GW at 900 eV": 7.9}}, {"distance_Å": 1.3, "all_electrons_eV": 57.5, "VASP_eV": {"Ti and Pb at 400 eV": 11.04, "Ti_pv and Pb_d at 400 eV": 37.92, "Ti_sv_GW and Pb_sv_GW at 900 eV": 60.14}, "error_in_%": {"Ti and Pb at 400 eV": -80.8, "Ti_pv and Pb_d at 400 eV": -34.1, "Ti_sv_GW and Pb_sv_GW at 900 eV": 4.6}}, {"distance_Å": 1.4, "all_electrons_eV": 38.43, "VASP_eV": {"Ti and Pb at 400 eV": 9.155, "Ti_pv and Pb_d at 400 eV": 27.92, "Ti_sv_GW and Pb_sv_GW at 900 eV": 39.35}, "error_in_%": {"Ti and Pb at 400 eV": -76.2, "Ti_pv and Pb_d at 400 eV": -27.3, "Ti_sv_GW and Pb_sv_GW at 900 eV": 2.4}}, {"distance_Å": 1.5, "all_electrons_eV": 25.31, "VASP_eV": {"Ti and Pb at 400 eV": 7.378, "Ti_pv and Pb_d at 400 eV": 20.39, "Ti_sv_GW and Pb_sv_GW at 900 eV": 25.59}, "error_in_%": {"Ti and Pb at 400 eV": -70.9, "Ti_pv and Pb_d at 400 eV": -19.4, "Ti_sv_GW and Pb_sv_GW at 900 eV": 1.1}}, {"distance_Å": 1.6, "all_electrons_eV": 16.34, "VASP_eV": {"Ti and Pb at 400 eV": 5.696, "Ti_pv and Pb_d at 400 eV": 14.43, "Ti_sv_GW and Pb_sv_GW at 900 eV": 16.44}, "error_in_%": {"Ti and Pb at 400 eV": -65.1, "Ti_pv and Pb_d at 400 eV": -11.7, "Ti_sv_GW and Pb_sv_GW at 900 eV": 0.6}}, {"distance_Å": 1.8, "all_electrons_eV": 6.027, "VASP_eV": {"Ti and Pb at 400 eV": 2.718, "Ti_pv and Pb_d at 400 eV": 6.016, "Ti_sv_GW and Pb_sv_GW at 900 eV": 6.084}, "error_in_%": {"Ti and Pb at 400 eV": -54.9, "Ti_pv and Pb_d at 400 eV": -0.2, "Ti_sv_GW and Pb_sv_GW at 900 eV": 0.9}}, {"distance_Å": 2.0, "all_electrons_eV": 1.132, "VASP_eV": {"Ti and Pb at 400 eV": 0.257, "Ti_pv and Pb_d at 400 eV": 1.26, "Ti_sv_GW and Pb_sv_GW at 900 eV": 1.172}}, {"distance_Å": 2.2, "all_electrons_eV": -1.122, "VASP_eV": {"Ti and Pb at 400 eV": -1.359, "Ti_pv and Pb_d at 400 eV": -1.034, "Ti_sv_GW and Pb_sv_GW at 900 eV": -1.088}}]}, "notes_on_the_results": {"doubts": ["At 1.6, 2.4 Å a coupled-cluster amplitude is over 0.25, so one determinant describes the pair poorly, and MP2 and CCSD(T) are less sure there."]}, "run_times": ["a free atom's levels in PySCF, in r²SCAN and then Hartree–Fock, to choose its frozen core, 2 runs (1 atoms): 5 to 9 s each on 16 vCPUs (AMD EPYC).", "all-electron runs of a free atom in PySCF: a search of its configurations in r²SCAN, and then LDA, PBE0, ωB97M-V, Hartree–Fock, MP2 and CCSD(T), 2 runs (1 atoms): 93 to 135 s each on 16 vCPUs (AMD EPYC).", "all-electron runs of the pair at each distance in PySCF: a search of its configurations in r²SCAN, and then LDA, PBE0, ωB97M-V, Hartree–Fock, MP2 and CCSD(T) (2 atoms): 12,840 s on 32 vCPUs (AMD EPYC).", "a search of the pair's configurations, in all-electron Hartree–Fock in PySCF (2 atoms): 7,528 s on 32 vCPUs (AMD EPYC).", "all-electron runs of a free atom in PySCF, from each high-spin filling of its s and d orbitals: r²SCAN, LDA, PBE0, ωB97M-V, Hartree–Fock, MP2 and CCSD(T) (1 atoms): 83 s on 16 vCPUs (Intel Xeon).", "all-electron r²SCAN single points without spin in PySCF, of the pair and its atoms (2 atoms): 358 s on 16 vCPUs (Intel Xeon)."]}